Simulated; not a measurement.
{"formula": "Th3Ga2", "space_group": "P4/mbm", "property": "plasma frequency and Fermi velocity", "method": {"name": "r²SCAN", "program": "The DFT code and BoltzTraP2 26.3.1", "known_error": "In our tests on 28 metals, its plasma frequencies missed the measured ones by 13% in the median and were mostly too high, most of all in the magnets Fe and FeSn, at 1.7 and 2.6 times the measured."}, "notes": ["BoltzTraP2 interpolated the bands from 512 irreducible k-points. The sums over the Fermi surface are at 300 K, without spin–orbit coupling. The plasma frequency is Drude's, unscreened. All electrons are taken to have one mean free path λ, which isn't calculated. Correlations that make electrons heavier are left out.", "These are the figures of the magnetic order that is given, and can change much with that order."], "caution": "The crystal's structure or ground state is in some doubt; see the notes after the results.", "values": {"plasma_frequency_eV": 2.96, "rms_fermi_velocity_1e5_m_per_s": 3.04, "resistivity_times_mean_free_path_1e-16_ohm_m2": 18.6, "lowest_plasma_frequency_eV": 2.95, "highest_plasma_frequency_eV": 2.98, "resistivity_times_mean_free_path_along_best_axis_1e-16_ohm_m2": 18.5, "resistivity_times_mean_free_path_along_worst_axis_1e-16_ohm_m2": 18.9, "spin_polarisation_of_current_percent": 10}, "structure": {"cell": {"a": 7.97, "c": 4.284}, "sites": [["Th", "2a", 0, 0, 0], ["Th", "4h", 0.1773, 0.6773, 0.5], ["Ga", "4g", 0.3836, 0.8836, 0]], "relaxed_in": "r²SCAN", "starting_structure": "a measured one from the Crystallography Open Database"}, "ground_state": {"method": "r²SCAN", "program": "dft", "energy_above_hull_meV_per_atom": 29, "magnetic_order": "ferromagnetic", "kind_of_order_is_decided_in_this_method": false}, "notes_on_the_results": {"notes": ["The plasma frequency is 2.95 eV in the ab plane and 2.98 along c, with a root mean square of 2.96.", "The resistivity times λ is 18.5 × 10⁻¹⁶ Ω m² in the ab plane and 18.9 along c, with a harmonic mean of 18.6.", "The mean plasma frequency is 2.19 eV for the majority spin and 1.99 eV for the minority spin, which add in squares. In these sums the two spins have 0.53 and 0.46 states per eV and atom, with root-mean-square velocities of 3.09 and 2.98 × 10⁵ m/s. With one relaxation time, the current's spin polarisation is 10%, in favour of the majority spin.", "The remaining notes are on the crystal's structure and ground state.", "Learned potentials relaxed some other structures of this formula and put them higher, and DFT didn't calculate them, so one may still be lower.", "The magnetic order is undecided, since the lowest states are too close to rank with confidence. DFT often gives a metal weak moments that the real one lacks, so this one's may not be real."]}, "run_times": {"this_property": ["r²SCAN single point with band energies, 7 runs (10 atoms, 350 k-points, spin-polarised): from 34 s (bands at 40 k-points) to 68 s (bands at 512 k-points) on 16 vCPUs (AMD EPYC), summing to 6.7 min.", "BoltzTraP2, band interpolation and Boltzmann transport, 4 runs (10 atoms): from 5 s (19 bands, 40 irreducible k-points) to 7 s (21 bands, 512 irreducible k-points) on 4 vCPUs (AMD EPYC), summing to 22 s.", "Together these used 1.8 vCPU-hours."]}}